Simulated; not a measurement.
{"material": "amorphous SiO₂/largely crystalline HfO₂ with an oxide layer of Sm, at 3.6×10¹⁴ cations/cm²", "family": "thinner and thicker dipole layers between amorphous silica and largely crystalline hafnia", "design": {"dopant": "Sm", "codopant": null, "share": 50, "cations": 4}, "added_cations_1e14_per_cm2": {"Sm": 3.63}, "method": "Learned potentials made this structure. NEP89 quenched the two films, and PET-MAD relaxed them, and then, with every mass set to 25 u, melted the middle of the stack at 5000 K, held it at 3200 K for 4.5 ps, cooled it to 1400 K in 9 ps and then to 100 K, and relaxed it. r²SCAN in our DFT code at 500 eV (PAW, Γ point, dipole correction) then relaxed it for up to 12 steps, towards 0.12 eV/Å. Atoms tagged 0 stayed where the potentials put them, and those tagged 2 moved as one body. The undoped stacks' and crystalline oxides' values were calculated beforehand in our DFT code, with the same PAW files. A threshold shift is the vacuum step of a blank, which is the same stack with a layer of HfO₂, less this stack's. The learned potential is poor for open 4f shells, so it melted Y in place of Sm, and only the DFT relaxation tells the two apart. There Sm is trivalent, with its 4f electrons held in the core, so their levels are left out of the gap. The blank's layer has as many cations as this one. What HSE06 adds to the blank is taken from a blank with eight. No cell was tested for whether bonds still join the silica to the hafnia.", "check_against_measurements": "At this dose the method failed its check. With La, Al and Y, mean shifts from the blank were 0.165 V off, where predicting no shift gives 0.166, though the three came out in the measured order. From the stack with no layer, which wasn't the check's zero, they were 0.05 V off. The measured values were interpolated or scaled from other doses, and the other elements and quantities are unchecked at this one. No measured shift was compared for Sm.", "limits": "There is no silicon channel, gate metal or fixed charge, and the layer was put at the interface by hand. The potentials have no explicit long-range electrostatics. PET-MAD's energies favour large dipoles more than r²SCAN's do, so it probably exaggerates differences between layers. The slab's free faces can set its gap. The melt's height is fixed by an assumed volume for each oxide, which the added thickness mostly repeats.", "note": "This is one small glass. Its step scatters from glass to glass by 0.6 to 1.2 V, depending on the layer, so only the mean of many is a prediction. A state's shares are as our DFT code divides it among the atoms, and another division would give other shares.", "caution": "Some of these results are doubtful; see the notes after them.", "zero_of_the_shifts": "The blank only adds HfO₂ to HfO₂, which should shift nothing, yet its vacuum step lies 0.21 ± 0.05 V from that of the stack with no layer, for an unknown cause. So the zero of these shifts is unsure by about that much, and those from the blank were mostly more negative than the measured ones.", "threshold_shift_of_all_cells_V": {"mean": -0.344, "standard_error": 0.074, "cells": 128, "mean_from_the_stack_with_no_layer": -0.13}, "r2SCAN": {"vacuum_step_hafnia_less_silica_eV": -1.395, "slab_gap_eV": 4.511, "highest_filled_state_shares": {"Si": 0.0, "O": 0.95, "Hf": 0.05, "Sm": 0.0}, "lowest_empty_state_shares": {"Si": 0.0, "O": 0.41, "Hf": 0.58, "Sm": 0.01}, "threshold_shift_V": -0.046, "largest_force_left_eV_per_angstrom": 1.974, "dopants": {"Sm": {"effective_coordination_number": 5.12, "oxygen_bond_angstrom": 2.309, "share_of_its_oxygens_on_Si": 0.61, "share_of_its_oxygens_on_Hf": 0.65}}, "Si_O_Si_bridges": 43, "oxygens_on_one_Si": 11, "O_O_bonds": 0}, "structure_from_the_learned_potentials": {"cell_angstrom": [10.5, 10.5, 28.0], "elements": "Si Si Si O O Si O Si O O O O O Si O Si O Si O O O Si O O Si O O O O O Si Si Si O Si Si O Si O O O O Si O Si O O O O O Si Si O O O Si Si O O O Si O O Si O O O O O O O O O O Hf O Hf Hf Hf O O Hf O O O O O O Hf Hf O Hf Hf O O Hf Hf O O Hf Hf Hf O O O Hf O Hf O Hf Hf O O O O O Hf O O Hf O O O O O O O O O O Hf O O O O O Hf O O Hf O O O Hf Sm O Sm O O O Sm O Sm O", "tags": "0111111110000101010111011111001000110011111001111100000000010000100101112111222211211221122121221212212121112212111211221111212112112221212222211111111111", "positions_angstrom": [[6.223, 4.49, 6.629], [6.327, 4.375, 9.787], [8.521, 2.372, 10.772], [5.613, 2.556, 12.742], [8.748, 10.187, 13.063], [0.943, 5.956, 11.029], [0.771, 5.031, 9.685], [10.031, 0.563, 12.569], [0.11, 5.114, 12.195], [4.187, 0.811, 5.978], [7.568, 8.087, 6.08], [6.368, 3.982, 8.157], [7.666, 4.291, 5.881], [3.36, 7.679, 11.636], [9.73, 7.758, 7.561], [4.516, 2.56, 11.488], [4.166, 2.169, 8.172], [0.273, 5.226, 13.869], [9.373, 4.705, 7.815], [9.277, 1.988, 12.129], [3.801, 8.11, 13.162], [4.607, 9.461, 13.956], [4.89, 8.663, 6.433], [0.701, 0.98, 13.549], [7.709, 9.009, 13.46], [6.67, 6.002, 10.235], [7.906, 7.656, 12.618], [6.634, 9.091, 10.566], [3.679, 10.112, 8.272], [10.27, 10.38, 7.289], [7.239, 10.244, 9.53], [9.988, 9.17, 8.302], [6.169, 7.696, 6.889], [6.127, 0.39, 8.454], [6.106, 7.608, 10.06], [5.846, 3.647, 13.975], [9.416, 6.224, 5.531], [9.2, 7.764, 6.026], [9.668, 2.932, 9.83], [2.466, 6.296, 11.537], [6.179, 5.064, 13.276], [0.11, 10.154, 11.27], [0.934, 8.943, 10.578], [8.571, 9.499, 8.98], [10.389, 3.931, 8.828], [4.629, 7.473, 10.665], [7.699, 1.086, 10.303], [7.535, 3.723, 10.76], [0.26, 7.439, 10.842], [1.143, 4.177, 14.71], [9.216, 4.729, 6.185], [3.746, 9.859, 6.652], [6.428, 7.874, 8.512], [5.076, 3.48, 6.023], [2.205, 9.547, 6.111], [0.645, 10.102, 5.955], [0.906, 2.618, 6.286], [0.977, 9.071, 8.923], [0.717, 1.18, 5.483], [4.981, 3.804, 10.455], [3.995, 2.358, 6.552], [5.842, 6.102, 6.59], [2.51, 2.918, 6.16], [4.596, 0.791, 8.935], [4.58, 1.181, 10.521], [0.59, 2.769, 7.906], [10.373, 3.712, 5.609], [2.455, 8.902, 11.099], [10.183, 8.895, 5.26], [7.103, 3.346, 14.992], [2.627, 3.107, 16.754], [4.52, 3.698, 14.957], [9.723, 4.438, 20.918], [4.43, 8.134, 18.893], [7.951, 4.383, 16.48], [0.958, 8.197, 18.932], [0.974, 0.303, 21.211], [6.223, 8.212, 22.308], [2.719, 2.965, 22.31], [6.223, 9.685, 20.918], [2.7, 0.394, 17.121], [9.698, 2.002, 18.482], [6.222, 1.713, 20.725], [2.986, 5.798, 16.811], [9.5, 8.544, 17.433], [4.471, 1.668, 22.683], [0.972, 1.673, 22.683], [4.451, 0.472, 19.096], [6.214, 1.724, 18.623], [9.722, 2.967, 22.31], [2.724, 9.688, 20.924], [9.748, 7.431, 15.481], [6.219, 2.964, 22.309], [1.004, 3.013, 18.657], [0.973, 6.921, 22.683], [9.726, 8.216, 22.312], [4.522, 9.575, 17.461], [2.723, 1.716, 20.724], [8.606, 6.275, 16.75], [4.472, 0.301, 21.209], [4.47, 5.55, 21.203], [0.916, 9.672, 17.48], [6.226, 6.962, 20.721], [4.399, 5.644, 19.023], [7.968, 1.669, 22.681], [9.846, 6.866, 18.527], [6.138, 5.299, 17.045], [2.699, 1.818, 18.506], [7.973, 6.918, 22.676], [0.972, 5.555, 21.207], [6.127, 6.806, 18.574], [0.968, 4.115, 22.736], [9.197, 5.396, 14.349], [7.986, 0.605, 19.031], [0.554, 6.412, 16.73], [4.471, 4.11, 22.731], [1.118, 4.417, 17.092], [1.014, 5.597, 19.005], [9.728, 1.718, 20.726], [2.723, 8.214, 22.31], [4.47, 8.839, 15.456], [5.988, 0.571, 17.002], [7.987, 6.066, 19.153], [9.885, 0.681, 17.043], [7.971, 4.111, 22.732], [9.797, 3.632, 16.935], [9.725, 9.688, 20.923], [3.777, 0.299, 13.835], [6.443, 8.486, 17.555], [6.222, 4.435, 20.918], [2.704, 7.029, 18.639], [0.733, 8.877, 15.55], [4.474, 6.916, 22.676], [2.721, 6.965, 20.723], [9.733, 6.967, 20.724], [2.693, 8.46, 17.201], [7.971, 5.55, 21.205], [0.966, 0.546, 19.091], [2.719, 4.438, 20.921], [7.972, 0.3, 21.21], [4.475, 9.358, 22.735], [7.971, 9.36, 22.735], [0.975, 9.364, 22.74], [4.359, 4.333, 16.912], [2.49, 7.559, 15.26], [6.157, 9.515, 13.471], [2.494, 2.065, 14.092], [7.682, 3.014, 18.04], [3.086, 2.763, 12.148], [0.771, 6.77, 14.063], [7.925, 9.979, 16.89], [8.164, 8.696, 15.015], [7.967, 5.588, 12.414], [4.588, 2.946, 18.355]]}, "structure_after_r2SCAN": {"cell_angstrom": [10.5, 10.5, 28.0], "elements": "Si Si Si O O Si O Si O O O O O Si O Si O Si O O O Si O O Si O O O O O Si Si Si O Si Si O Si O O O O Si O Si O O O O O Si Si O O O Si Si O O O Si O O Si O O O O O O O O O O Hf O Hf Hf Hf O O Hf O O O O O O Hf Hf O Hf Hf O O Hf Hf O O Hf Hf Hf O O O Hf O Hf O Hf Hf O O O O O Hf O O Hf O O O O O O O O O O Hf O O O O O Hf O O Hf O O O Hf Sm O Sm O O O Sm O Sm O", "tags": "0111111110000101010111011111001000110011111001111100000000010000100101112111222211211221122121221212212121112212111211221111212112112221212222211111111111", "positions_angstrom": [[6.223, 4.49, 6.629], [6.264, 4.307, 9.75], [8.548, 2.362, 10.769], [5.551, 2.375, 12.635], [8.54, 9.841, 12.723], [1.037, 5.806, 10.854], [0.904, 5.057, 9.425], [9.871, 0.3, 12.484], [0.343, 4.699, 11.849], [4.187, 0.811, 5.978], [7.568, 8.087, 6.08], [6.368, 3.982, 8.157], [7.666, 4.291, 5.881], [3.423, 7.52, 11.41], [9.73, 7.758, 7.561], [4.413, 2.478, 11.435], [4.166, 2.169, 8.172], [0.195, 4.738, 13.472], [9.373, 4.705, 7.815], [9.203, 1.787, 12.123], [3.815, 7.78, 12.979], [4.47, 9.119, 13.794], [4.89, 8.663, 6.433], [0.416, 0.562, 13.634], [7.454, 8.679, 12.899], [6.623, 5.862, 10.13], [7.184, 7.537, 11.684], [6.485, 9.325, 10.478], [3.679, 10.112, 8.272], [10.27, 10.38, 7.289], [7.248, 10.298, 9.456], [9.988, 9.17, 8.302], [6.169, 7.696, 6.889], [6.127, 0.39, 8.454], [6.312, 7.65, 10.186], [5.595, 3.322, 13.969], [9.416, 6.224, 5.531], [9.2, 7.764, 6.026], [9.734, 3.064, 9.977], [2.573, 6.132, 11.295], [5.643, 4.878, 13.483], [0.091, 9.995, 11.22], [0.951, 8.809, 10.543], [8.571, 9.499, 8.98], [10.389, 3.931, 8.828], [4.725, 7.444, 10.526], [7.795, 1.16, 10.098], [7.453, 3.625, 10.796], [0.31, 7.293, 10.824], [0.87, 3.674, 14.472], [9.216, 4.729, 6.185], [3.746, 9.859, 6.652], [6.428, 7.874, 8.512], [5.076, 3.48, 6.023], [2.205, 9.547, 6.111], [0.645, 10.102, 5.955], [0.906, 2.618, 6.286], [0.977, 9.071, 8.923], [0.717, 1.18, 5.483], [4.925, 3.732, 10.445], [3.995, 2.358, 6.552], [5.842, 6.102, 6.59], [2.51, 2.918, 6.16], [4.596, 0.791, 8.935], [4.504, 1.115, 10.508], [0.59, 2.769, 7.906], [10.373, 3.712, 5.609], [2.48, 8.768, 11.024], [10.183, 8.895, 5.26], [6.97, 3.044, 14.81], [2.309, 2.494, 16.505], [4.326, 3.052, 14.95], [9.366, 3.651, 20.592], [4.106, 7.402, 18.618], [7.6, 3.839, 16.502], [0.601, 7.53, 18.583], [0.617, -0.484, 20.885], [5.866, 7.424, 21.982], [2.362, 2.178, 21.984], [5.866, 8.898, 20.592], [2.363, -0.224, 16.81], [9.355, 1.275, 18.193], [5.866, 0.926, 20.399], [2.671, 5.179, 16.557], [9.206, 7.899, 16.986], [4.114, 0.881, 22.357], [0.616, 0.886, 22.357], [4.123, -0.257, 18.805], [5.91, 1.001, 18.34], [9.366, 2.18, 21.984], [2.367, 8.901, 20.598], [9.627, 6.809, 15.106], [5.863, 2.177, 21.984], [0.654, 2.306, 18.354], [0.616, 6.134, 22.358], [9.369, 7.429, 21.986], [4.227, 8.92, 17.239], [2.366, 0.928, 20.398], [8.344, 5.662, 16.361], [4.116, -0.486, 20.884], [4.114, 4.763, 20.877], [0.6, 9.036, 17.12], [5.869, 6.175, 20.395], [4.042, 4.909, 18.73], [7.612, 0.882, 22.355], [9.515, 6.227, 18.166], [5.751, 4.734, 16.8], [2.344, 1.14, 18.225], [7.617, 6.132, 22.351], [0.615, 4.768, 20.881], [5.781, 6.162, 18.298], [0.612, 3.328, 22.41], [9.118, 5.045, 13.83], [7.643, -0.16, 18.679], [0.258, 5.761, 16.455], [4.114, 3.323, 22.405], [0.744, 3.757, 16.779], [0.648, 4.907, 18.683], [9.372, 0.931, 20.4], [2.367, 7.427, 21.984], [4.332, 8.407, 15.248], [5.647, -0.057, 16.684], [7.657, 5.259, 18.745], [9.544, 0.025, 16.695], [7.614, 3.324, 22.406], [9.435, 2.969, 16.692], [9.368, 8.901, 20.597], [3.635, -0.071, 13.644], [6.159, 7.84, 17.298], [5.865, 3.648, 20.592], [2.328, 6.361, 18.324], [0.549, 8.272, 15.206], [4.117, 6.13, 22.35], [2.365, 6.178, 20.397], [9.376, 6.18, 20.398], [2.421, 7.841, 16.937], [7.615, 4.763, 20.879], [0.599, -0.165, 18.771], [2.363, 3.651, 20.595], [7.616, -0.487, 20.884], [4.118, 8.571, 22.409], [7.614, 8.573, 22.41], [0.618, 8.577, 22.414], [4.009, 3.711, 16.868], [2.474, 6.946, 14.925], [6.048, 9.302, 13.426], [2.326, 1.675, 14.044], [7.353, 2.34, 17.929], [2.997, 2.649, 12.132], [0.729, 6.246, 13.773], [7.571, 9.309, 16.295], [8.008, 7.8, 14.207], [7.396, 5.377, 12.42], [4.234, 2.215, 18.18]]}, "notes_on_the_results": {"known_limit": "Where our DFT code holds a lanthanide's 4f shell in the core, it uses pslibrary's PAW files with an added f projector. That projector was set by agreement with VASP, so a repeat in VASP isn't wholly independent. "}, "run_times": ["melt and quench of 2 cells with the learned potential PET-MAD, 64 runs (154 atoms): 2,962 to 6,970 s each on 4 vCPUs (AMD EPYC).", "r²SCAN relaxation in our DFT code, 128 runs (154 atoms): 125 to 928 s each on 16 vCPUs (AMD EPYC, Intel Xeon).", "HSE06 single point in our DFT code, 4 runs (154 atoms): 391 to 704 s each on 16 vCPUs (AMD EPYC, Intel Xeon)."]}